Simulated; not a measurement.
{"formula": "Ca3Ni7B2", "space_group": "R-3m", "property": "Seebeck coefficient against doping and temperature", "of": {"carriers": "electrons"}, "method": {"name": "Boltzmann equation at a constant relaxation time, on HSE06's bands with spin–orbit coupling, as our own script fitted them to its levels and r²SCAN's", "program": "The DFT code and BoltzTraP2 26.3.1", "known_error": "In our tests on five undoped semimetals at 300 K, it had the wrong sign in two, and missed the measured coefficients by 8 to 79 μV/K, while it gave another, Fe₂VAl, a false gap of about 1 eV. In later tests with the DFT code on ScAs and WSi₂, whose bands overlap by over 1 eV, it had the right signs, and missed their small coefficients by up to 7 μV/K. Our only test on a doped crystal whose bands overlap by over 0.1 eV in r²SCAN was Cu₃SbSe₄, which is really a semiconductor, and there it missed measured coefficients by up to 370 μV/K."}, "notes": ["BoltzTraP2 interpolated the bands from 747 k-points that symmetry leaves distinct, and misses further points near the edges by about 9 meV.", "Each mass is that of one parabolic band with as many electrons and the same conductivity or Seebeck coefficient. Those are of the electrons alone, and count the undoped crystal's own among them.", "The values without an axis are for grains of all orientations side by side.", "While one sign of carrier conducts, the coefficient depends on how the relaxation time changes with energy, and not on its length. The second set of values has scattering in proportion to the density of states, which in doped crystals missed measurements by more, nearly always falling short, and sometimes had the wrong sign. Among undoped semimetals it had the measured sign in CoSi, NbP, NbAs, TaAs and ScAs, but on r²SCAN's bands not in Fe₂VAl.", "Doping only moves the Fermi level in the static crystal's bands, which is crude at 10²¹ per cm³. Phonon drag and polarons are left out, and whether the crystal can be so doped or so heated isn't calculated."], "caution": "Some of these results are doubtful; see the notes after them.", "values": {"net_doping_per_cm3": [1e+18, 1e+19, 1e+20, 1e+21], "seebeck_coefficient_microvolt_per_K": {"300 K": [-26, -26, -27, -25], "600 K": [-29, -29, -31, -35], "900 K": [-23, -23, -25, -33]}, "seebeck_coefficient_with_scattering_by_density_of_states_microvolt_per_K": {"300 K": [0, 0, -1, -3], "600 K": [5, 5, 4, -2], "900 K": [7, 7, 7, 4]}, "seebeck_coefficient_by_axis_microvolt_per_K": {"a": {"300 K": [-21, -21, -22, -19], "600 K": [-21, -21, -23, -26], "900 K": [-15, -15, -17, -25]}, "c": {"300 K": [-32, -32, -33, -30], "600 K": [-38, -38, -40, -44], "900 K": [-32, -32, -34, -41]}}, "conductivity_over_relaxation_time_1e18_per_ohm_m_s": {"300 K": [120, 120, 120, 160], "600 K": [120, 120, 130, 150], "900 K": [130, 130, 140, 150]}, "conductivity_over_relaxation_time_by_axis_1e18_per_ohm_m_s": {"a": {"300 K": [95, 95, 97, 120], "600 K": [100, 100, 100, 120], "900 K": [110, 110, 110, 120]}, "c": {"300 K": [160, 160, 170, 230], "600 K": [170, 170, 180, 230], "900 K": [190, 190, 190, 220]}}, "undoped_seebeck_coefficient_microvolt_per_K": {"300 K": -26, "600 K": -29, "900 K": -23}, "undoped_seebeck_coefficient_with_scattering_by_density_of_states_microvolt_per_K": {"300 K": 0, "600 K": 5, "900 K": 7}, "undoped_seebeck_coefficient_by_axis_microvolt_per_K": {"a": {"300 K": -21, "600 K": -21, "900 K": -15}, "c": {"300 K": -32, "600 K": -38, "900 K": -32}}, "undoped_conductivity_over_relaxation_time_1e18_per_ohm_m_s": {"300 K": 120, "600 K": 120, "900 K": 130}, "undoped_conductivity_over_relaxation_time_by_axis_1e18_per_ohm_m_s": {"a": {"300 K": 95, "600 K": 100, "900 K": 110}, "c": {"300 K": 160, "600 K": 170, "900 K": 190}}, "undoped_carriers_of_each_sign_per_cm3": {"300 K": 7e+20, "600 K": 8e+20, "900 K": 9.5e+20}, "fermi_level_above_the_conduction_band_bottom_eV": {"300 K": [0.32, 0.32, 0.33, 0.4], "600 K": [0.31, 0.31, 0.32, 0.39], "900 K": [0.3, 0.3, 0.31, 0.38]}, "conductivity_mass_in_electron_masses": {"300 K": [0.24, 0.24, 0.25, 0.3], "600 K": [0.27, 0.27, 0.28, 0.33], "900 K": [0.32, 0.32, 0.33, 0.38]}, "seebeck_mass_in_electron_masses": {"300 K": [1.4, 1.4, 1.4, 1.5], "600 K": [1.3, 1.3, 1.3, 1.4], "900 K": [1.3, 1.3, 1.3, 1.2]}, "highest_power_factor_over_relaxation_time_1e10_W_per_m_K2_s": {"300 K": 11, "600 K": 19, "900 K": 16}, "doping_at_that_power_factor_per_cm3": {"300 K": 5e+20, "600 K": 9e+20, "900 K": 1e+21}, "seebeck_coefficient_at_that_power_factor_microvolt_per_K": {"300 K": -28, "600 K": -35, "900 K": -33}, "overlap_of_these_bands_eV": 0.64}, "structure": {"cell": {"a": 5.101, "c": 21.094}, "sites": [["Ca", "3a", 0, 0, 0], ["Ca", "6c", 0, 0, 0.1451], ["Ni", "3b", 0, 0, 0.5], ["Ni", "18h", 0.1624, 0.8376, 0.3979], ["B", "6c", 0, 0, 0.3304]], "relaxed_in": "r²SCAN", "starting_structure": "a measured one from the Crystallography Open Database"}, "ground_state": {"method": "r²SCAN", "program": "dft", "energy_above_hull_meV_per_atom": 0, "magnetic_order": "none"}, "notes_on_the_results": {"notes": ["The bands are r²SCAN's, corrected by a fit to HSE06's own levels at 59 k-points. Near the edges the fit misses a point that is left out of it by about 27 meV, on average.", "The bands have an overlap of 0.64 eV, against an overlap of 0.43 eV in r²SCAN with spin–orbit coupling. A narrow gap or an overlap can change much with the method, and these results with it. HSE06 was made self-consistent on a thin k-mesh, which can widen a narrow gap by about 0.05 eV.", "Within 0.3 eV of their bottom, the conduction bands have minima at a point near k = (0.32, 0.31, 0.01) (6 valleys) and at a point near k = (0.14, 0.13, 1.48) (6 valleys, 0.26 eV higher). Here k is in the reciprocal axes of the conventional cell. Near the valence band's top the fit misses one of HSE06's own levels by 34 meV. Valleys with a barrier of under 15 meV between them count as one.", "If the real crystal has a gap, even HSE06 may leave it too narrow or closed, since the structure was relaxed without one, which can move the bonds that set it.", "The undoped crystal's own electrons and holes change the coefficient by 10 μV/K or more up to 10²¹ per cm³ at 300 K, up to 10²¹ at 600 K and up to 10²¹ at 900 K, and the second set's often at heavier doping and lower temperature too. Those values hang on the overlap, and on giving electrons and holes the same relaxation time.", "The undoped values hang on the overlap, and the coefficient above all on the assumption that electrons and holes have the same relaxation time. At 600 and 900 K the two sets disagree even in its sign, so the bands alone don't settle it.", "The highest power factor is sought among the dopings of 10¹⁷ to 10²¹ per cm³ that give the coefficient the carriers' own sign, and leave the Fermi level within 0.5 eV of the overlap. At 900 K it is still rising at one of those limits. At 300, 600 and 900 K its coefficient is under 100 μV/K in size, so the carriers' own conduction of heat would leave a poor thermoelectric."]}, "run_times": {"this_property": ["r²SCAN+SOC single point with band energies, 13 runs (12 atoms, 320 k-points): from 20 s (bands at 5 k-points) to 55 s (bands at 87 k-points) on 16 vCPUs (AMD EPYC), summing to 7.9 min.", "Gaussian-process model of a hybrid's correction to the bands, 5 runs: 2 to 4 s each on 4 vCPUs (AMD EPYC), summing to 15 s.", "HSE06+SOC single point with band energies, 5 runs (12 atoms, 25 k-points, light settings): from 6.3 min (bands at 9 k-points) to 8.7 min (bands at 12 k-points) on 16 vCPUs (AMD EPYC), summing to 37 min.", "BoltzTraP2, band interpolation and Boltzmann transport (12 atoms, 17 bands, 747 irreducible k-points): 40 s on 4 vCPUs (AMD EPYC).", "BoltzTraP2, band interpolation and search for valleys (12 atoms, 17 bands, 747 irreducible k-points): 27 s on 4 vCPUs (AMD EPYC).", "Together these used 12 vCPU-hours."]}}